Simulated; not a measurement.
{"formula": "FePSe", "space_group": "P2_1/c", "property": "Mössbauer parameters", "of": {"nucleus": "57Fe"}, "method": {"name": "r²SCAN", "program": "dft", "known_error": "In our tests its isomer shifts missed 37 measured ones by 0.07 mm/s on average, and its splittings were typically a quarter off, but far more in FeSi, FeP and FeSe and where d orbitals are nearly degenerate."}, "notes": ["The parameters are for atoms at rest. Velocities are for the γ ray of 14.41 keV. The splitting has the sign of eQVzz, for the excited level's tabulated quadrupole moment Q of +160 mb (Stone, IAEA, INDC(NDS)-0833, 2021).", "The isomer shift is against α-iron, at room temperature, from the density at the nucleus by a straight line that is fitted to the measured shifts of 37 sites.", "The remaining notes are on the crystal's structure and ground state.", "A crystal with this formula and space group has been made, but this one began from another, predicted structure, and needn't have the same arrangement of atoms.", "The gap in r²SCAN is typically 20 to 30% too narrow, by our tests."], "structure": {"cell": {"a": 5.763, "b": 5.688, "c": 5.766, "beta": 112.62}, "sites": [["Fe", "4e", 0.2159, 0.0103, 0.2088], ["P", "4e", 0.1481, 0.1393, 0.8312], ["Se", "4e", 0.3437, 0.6224, 0.1395]], "relaxed_in": "r²SCAN", "starting_structure": "a calculated one from the Open Quantum Materials Database"}, "values": {"sites": {"Fe": {"isomer_shift_mm_per_s": 0.16, "quadrupole_splitting_mm_per_s": 0.93, "Vzz_1e21_V_per_m2": 5.31, "asymmetry": 0.56, "Vzz_axis": "at 54° to its shortest bond (to P)"}}}, "ground_state": {"method": "r²SCAN", "program": "dft", "energy_above_hull_meV_per_atom": 3, "magnetic_order": "none"}, "notes_on_the_results": {"notes": ["By Löwdin's projections, Fe's d orbitals hold 7.05 electrons, and dxy + dx²−y² − (dxz + dyz)/2 − dz² is +0.16, with z along the axis of Vzz. These counts move charge from anions to cations, so they compare only between sites with like neighbours, and to about 0.03 electron. A positive imbalance makes Vzz more positive, but uneven p orbitals, which aren't counted, often outweigh it."]}, "run_times": {"this_property": ["r²SCAN single point with electric field gradients (12 atoms, 252 k-points): 19 s on 4 vCPUs (AMD EPYC).", "r²SCAN single point (12 atoms, 252 k-points): 34 s on 4 vCPUs (AMD EPYC).", "Together these used 3.5 vCPU-minutes."]}}